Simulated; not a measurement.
{"formula": "Sr3CdPtO6", "space_group": "R-3c", "property": "elastic stiffness", "method": {"name": "r²SCAN, from the stresses under strains of about 1% with the atoms relaxed, at 0 K", "program": "dft", "known_error": "In our tests of r²SCAN on semiconductors and insulators without moments, the bulk modulus was typically 6% from the measured one (167 crystals), and the shear modulus 4%, mostly too high (57)."}, "notes": ["The constants are the independent ones, in Voigt's notation, with x along a and y in the plane of a and b.", "The first three moduli are a polycrystal's, as Hill's means of Reuss's and Voigt's bounds, and they give the sound speeds and the Debye temperature. The hydrostatic bulk modulus is a single crystal's, in the limit of zero pressure. The minimum conductivity is Cahill's estimate of what vibrations alone would carry in the same solid fully disordered, at high temperature, and isn't the crystal's.", "An elastically stable crystal can still have unstable vibrations.", "The values leave out spin–orbit coupling.", "The remaining notes are on the crystal's structure and ground state.", "In our tests on compounds of Rh, Ir, Pd, Pt or Au with oxygen or a halogen, the gap in r²SCAN was typically 30 to 50% narrower than HSE06's, which may itself be too wide."], "structure": {"cell": {"a": 9.637, "c": 11.674}, "sites": [["Sr", "18e", 0.3636, 0, 0.25], ["Cd", "6a", 0, 0, 0.25], ["Pt", "6b", 0, 0, 0], ["O", "36f", 0.0222, 0.1787, 0.3942]], "relaxed_in": "r²SCAN", "starting_structure": "a measured one from the Crystallography Open Database"}, "values": {"bulk_modulus_GPa": 116, "shear_modulus_GPa": 60.0, "young_modulus_GPa": 154, "poisson_ratio": 0.28, "elastically_stable": true, "elastic_constants_GPa": {"C11": 185, "C12": 75.2, "C13": 72.6, "C33": 236, "C44": 59.6, "C14": 5.0}, "density_g_per_cm3": 7.07, "hydrostatic_bulk_modulus_GPa": 115, "bulk_modulus_bounds_GPa": [115, 116], "shear_modulus_bounds_GPa": [59.4, 60.6], "universal_anisotropy_index": 0.11, "bulk_over_shear_modulus": 1.93, "young_moduli_along_x_y_z_GPa": [145, 145, 196], "linear_compressibilities_along_x_y_z_per_TPa": [3.21, 3.21, 2.26], "longitudinal_sound_speed_km_per_s": 5.26, "transverse_sound_speed_km_per_s": 2.91, "mean_sound_speed_km_per_s": 3.25, "debye_temperature_K": 399, "minimum_lattice_thermal_conductivity_W_per_m_K": 1.1}, "ground_state": {"method": "r²SCAN", "program": "dft", "energy_above_hull_meV_per_atom": 0, "magnetic_order": "none"}, "run_times": {"this_property": ["r²SCAN relaxation in a fixed cell for the elastic constants, 5 runs (22 atoms, 54 k-points): from 6 s (1 step) to 15 s (4 steps) on 16 vCPUs (AMD EPYC), summing to 60 s."]}}